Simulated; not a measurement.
{"formula": "BaS2", "space_group": "C2/c", "property": "band gap", "method": {"name": "HSE06, without phonons or spin–orbit coupling, but for the values that name the coupling", "program": "dft", "known_error": "In our tests on 150 semiconductors to which it gave 1 to 4 eV, HSE06 missed the measured gap by 0.3 eV on average, and was up to about 1 eV too narrow in ionic ones."}, "notes": ["Coordinates of k are in the reciprocal axes of the conventional cell."], "caution": "The crystal's structure or ground state is in some doubt; see the notes after the results.", "values": {"band_gap_eV": 2.71, "gap_type": "indirect, but nearly direct", "valence_top_at": "zone-boundary point k = (0.5, 0.5, −0.5)", "conduction_bottom_at": "zone-boundary point k = (1, 0, 0)", "least_direct_gap_eV": 2.74, "least_direct_gap_at": "zone-boundary point k = (0.5, 0.5, −0.5)", "band_gap_with_spin_orbit_eV": 2.71}, "measured": ["The measured optical gap is 2.7 ± 0.1 eV, taken as an indirect gap, at room temperature, from a Tauc plot of transmittance, on a polycrystalline film, taken here to be of the form with space group C2/c (Jamshaid et al., Materials Advances, 2026).", "A measured optical gap includes the effect of vibrations, which usually narrow it, by as much as 1 eV in the widest gaps. The exciton's binding lowers it too, and only some calculations include that. It can lie above a calculated one where the gap is indirect or forbidden, or where it is read from a Tauc plot, which depends on the kind of transition that is assumed.", "Measured on BaS2 (C2/c): band gap 2.72 eV (nanostructure, diffuse reflectance)."], "structure": {"cell": {"a": 9.304, "b": 4.742, "c": 9.024, "beta": 118.33}, "sites": [["Ba", "4e", 0, 0.1437, 0.25], ["S", "8f", 0.1612, 0.353, 0.0221]], "relaxed_in": "r²SCAN+rVV10", "starting_structure": "a measured one from the Crystallography Open Database"}, "ground_state": {"method": "r²SCAN+rVV10", "program": "dft", "energy_above_hull_meV_per_atom": 6, "band_gap_eV": 1.92, "magnetic_order": "none"}, "notes_on_the_results": {"notes": ["Spin–orbit coupling doesn't change the gap in r²SCAN on this structure, and so is taken not to change HSE06's.", "The remaining notes are on the crystal's structure and ground state.", "Learned potentials relaxed some other structures of this formula and put them higher, and DFT didn't calculate them, so one may still be lower."]}, "run_times": {"this_property": ["HSE06 single point with band energies (6 atoms, 64 k-points, bands at 2 k-points): 32 s on 16 vCPUs (AMD EPYC).", "r²SCAN single point, 2 runs (6 atoms): 2 s (64 k-points) and 5 s (240 k-points) on 4 vCPUs (AMD EPYC).", "r²SCAN single point with band energies, 2 runs (6 atoms, 64 k-points): 3 s (bands at 20 k-points) and 5 s (bands at 103 k-points) on 4 vCPUs (AMD EPYC).", "r²SCAN+SOC single point with band energies (6 atoms, 64 k-points, with a search for the band edges): 88 s on 16 vCPUs (AMD EPYC).", "Together these used 33 vCPU-minutes.", "Of these, the runs added for a study of the band edges with spin–orbit coupling used 24 vCPU-minutes."]}}